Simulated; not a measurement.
{"formula": "Na3Ca2WO6", "space_group": "C2/m", "property": "electric field gradients and quadrupole couplings", "method": {"name": "r²SCAN+U (U = 3 eV on W)", "program": "dft", "known_error": "In our tests on 74 crystals, none a known magnet or with a U, 83 quadrupole couplings lay typically 10% from the measured ones, but small ones can be far off, and in four salts with nearly degenerate d orbitals Fe's Mössbauer splittings were mostly 1.6 to 3 times too large."}, "notes": ["The gradients are for atoms at rest. Vzz is the tensor's principal value of largest size. A coupling is the size of eQVzz/h, for the isotope's tabulated quadrupole moment Q (Stone, IAEA, INDC(NDS)-0833, 2021). A site's number counts its element's sites in the structure's order.", "Spin–orbit coupling is left out, which can move the gradients at and beside W. In our tests it moved some heavy elements' by next to nothing, and Bi's in Bi₂Se₃ by over half.", "We haven't compared a gradient at W with measurement, so the known error doesn't cover it.", "The gradients are those of the magnetic state, whose order, uneven filling of the orbitals or slight distortion can give a site a gradient or an asymmetry that the structure's symmetry forbids. Where it makes a site's atoms differ, the largest is given. An NQR line leaves out the hyperfine field of that order, which would split it.", "The remaining notes are on the crystal's structure and ground state.", "The gap in r²SCAN+U may be too narrow, but a U on Mo or W can also open a gap in a crystal that is really a metal.", "The magnetic orders were compared without spin–orbit coupling, which is strong on W, and can change which is lowest.", "r²SCAN+U can choose the wrong magnetic order, or give one to a crystal that really has none.", "A U can give moments to a compound with one d electron that really has none, as it does the metal SrVO₃, and VO₂, whose ions really pair."], "caution": "The crystal's structure or ground state is in some doubt; see the notes after the results.", "values": {"sites": {"Na1": {"Vzz_1e21_V_per_m2": 2.28, "asymmetry": 0.66, "Vzz_axis": "at 89° to its shortest bond (to O)", "isotope": "23Na", "quadrupole_coupling_size_MHz": 5.73, "highest_NQR_line_MHz": 3.07}, "Na2": {"Vzz_1e21_V_per_m2": -1.12, "asymmetry": 0.29, "Vzz_axis": "towards a neighbouring O", "isotope": "23Na", "quadrupole_coupling_size_MHz": 2.81, "highest_NQR_line_MHz": 1.42}, "Ca": {"Vzz_1e21_V_per_m2": 2.72, "asymmetry": 0.13, "isotope": "43Ca", "quadrupole_coupling_size_MHz": 2.68, "highest_NQR_line_MHz": 0.573}, "W": {"Vzz_1e21_V_per_m2": 2.93, "asymmetry": 0.11}, "O1": {"Vzz_1e21_V_per_m2": 0.8, "asymmetry": 0.43, "isotope": "17O", "quadrupole_coupling_size_MHz": 0.494, "highest_NQR_line_MHz": 0.143}, "O2": {"Vzz_1e21_V_per_m2": 4.47, "asymmetry": 0.65, "isotope": "17O", "quadrupole_coupling_size_MHz": 2.77, "highest_NQR_line_MHz": 0.776}}}, "structure": {"cell": {"a": 5.706, "b": 9.881, "c": 5.731, "beta": 109.54}, "sites": [["Na", "2a", 0, 0, 0], ["Na", "4g", 0, 0.3327, 0], ["Ca", "4h", 0, 0.17, 0.5], ["W", "2d", 0, 0.5, 0.5], ["O", "4i", 0.2864, 0, 0.6999], ["O", "8j", 0.2221, 0.3519, 0.7169]], "relaxed_in": "r²SCAN+U (U = 3 eV on W)", "starting_structure": "a calculated one, made by putting other elements into a structure from the Materials Project or the Crystallography Open Database and relaxing it with the learned potential PET-OMat"}, "ground_state": {"method": "r²SCAN+U", "program": "dft", "energy_above_hull_meV_per_atom": 30, "magnetic_order": "antiferromagnetic"}, "notes_on_the_results": {"notes": ["The remaining notes are on the crystal's structure and ground state.", "The lowest calculated mixture of competing phases rests on the fitted energy of W, with which that metal's compounds are usually off by 0.1 eV for each of its atoms, and seldom by over 0.3. Alloys and other metal-rich compounds of W are left out in r²SCAN+U, and one of them might lower the mixture.", "The electrons with a U may settle in several states, and this is the lowest that a search found in this cell."]}, "run_times": {"this_property": ["r²SCAN+U single point with electric field gradients (24 atoms, 147 k-points, spin-polarised): 75 s on 16 vCPUs (Intel Xeon)."]}}